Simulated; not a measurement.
{"material": "amorphous In₃₅Sn₃₅Mg₃₀ oxide", "family": "amorphous oxide semiconductors", "design": {"base": "In", "second": "Mg", "second_percent": 30, "third": "Sn", "third_percent": 35, "fourth": null, "fourth_percent": 0}, "nominal_atomic_percent": {"In": 13.86, "Mg": 11.88, "O": 60.4, "Sn": 13.86}, "method": "One cell of this glass, which learned potentials quenched from the melt and DFT then relaxed. One cell's values scatter about the glass's. Springs kept the hot anions from pairing. So fast a quench leaves more disorder than a real glass has, and the composition may really crystallise or unmix. VASP then calculated the cells in r²SCAN+rVV10 at one k-point, without spin. A cell counts as relaxed if no force is over 0.15 eV/Å. A learned potential proposes how the ions follow a strain or a field, and directions in which it slides are pinned. That can leave one cell's modulus a fifth too high. The moduli are Voigt's averages, an upper bound. Neighbours are counted within 1.32 times the cation's usual distance to its three nearest anions, and their means are over the cations. The mean bond length averages each kind of bond's median. The formation energy is from the elements' crystals and molecules, whose runs had their own cutoff and k-meshes, with no correction. The electrons' responses are plain r²SCAN's. ε∞ is from our DFT code, by perturbation theory on a 3×3×3 mesh, with the cells as VASP had relaxed them. The ions' part of κ is VASP's, with Born charges from a finite field at one k-point. The spectrum is VASP's, of independent electrons on a 3×3×3 mesh, with the empty bands raised by HSE06's shift. Tauc's line is fitted where α is 30,000 to 200,000 per cm, and no gap is given where it ends well below the cells' lowest transitions. The index is at 633 nm, from our DFT code's ε∞, with that spectrum's dispersion.", "check_against_measurements": {"summary": "Against measurements on dense films and bulk glasses of oxides and oxynitrides, this method's mean error, and its root-mean-square error in a change, were: density 1% low and 5% (45 cases); Young's modulus 18% low and 21% (29 cases); index 1% high and 3% (34 cases); dielectric constant κ 3% low and 37% (76 cases); Tauc gap 13% low and 23% (31 cases, and 1 with no value). Over amorphous materials of all sorts, they were 1% high and 2% for 50 bond lengths, and 1% high and 13% for 53 coordination numbers. No formation energy or thermal conductivity was compared. Those cases had ε∞ from VASP's finite field at one k-point, so the index and κ with our DFT code's ε∞ haven't been compared with measurements.", "properties": {"density": {"bar": "met", "least_change_taken_as_resolved": "12%"}, "Young's modulus": {"bar": "missed, with an error in a change of 21% (23% among films), against a bar of 11% and 64% for predicting no change", "least_change_taken_as_resolved": "26%"}, "refractive index": {"bar": "missed, with an error in a change of 4.1% among films, against a bar of 3.5% and 19% for predicting no change", "least_change_taken_as_resolved": "7%"}, "dielectric constant κ": {"bar": "missed, with an error in a change of 37% (45% among films), against a bar of 15% and 90% for predicting no change", "least_change_taken_as_resolved": "57%"}, "mean bond length": {"bar": "missed, with an error in a change of 2.7% among films, against a bar of 2% and 22% for predicting no change", "least_change_taken_as_resolved": "4%"}, "mean coordination number": {"bar": "missed, with an error in a change of 13% (15% among films), against a bar of 10% and 69% for predicting no change", "least_change_taken_as_resolved": "17%"}}}, "atoms_in_the_cell": {"In": 14, "Mg": 12, "O": 61, "Sn": 14}, "density_g_per_cm3": 5.985, "youngs_modulus_gpa": 131.528, "mean_coordination": 5.675, "mean_bond_length_angstrom": 2.096, "formation_energy_ev_per_atom": -2.054, "static_dielectric_constant": 14.026, "refractive_index": 2.056, "bulk_modulus_gpa": 123.925, "shear_modulus_gpa": 49.704, "electronic_dielectric_constant": 4.033, "hse06_gap_between_levels_at_gamma_ev": 2.459, "failures": [], "structure_from_the_learned_potential": {"cubic_cell_side_angstrom": 10.808, "positions_angstrom": {"In": [[9.636, 0.513, 7.655], [2.4, 4.495, 0.765], [1.755, 9.014, 3.908], [5.551, 4.325, 8.919], [2.588, 2.236, 9.361], [5.205, 0.792, 7.987], [2.171, 7.9, 1.088], [5.368, 8.092, 3.412], [10.534, 0.676, 3.782], [5.258, 7.291, 10.42], [0.624, 6.107, 6.392], [9.576, 7.087, 0.614], [7.9, 6.024, 3.685], [7.009, 10.407, 5.066]], "Mg": [[1.82, 0.426, 6.504], [7.518, 9.765, 2.092], [3.963, 9.095, 6.514], [8.512, 6.182, 7.63], [7.628, 1.378, 10.208], [5.652, 6.493, 6.633], [3.929, 0.557, 3.884], [3.358, 6.448, 4.465], [10.472, 8.039, 8.553], [10.474, 4.865, 9.138], [9.301, 8.51, 5.299], [5.052, 2.046, 0.796]], "O": [[4.5, 1.009, 9.948], [3.136, 6.364, 10.787], [6.269, 5.544, 10.565], [0.924, 3.496, 10.033], [0.697, 8.68, 10.21], [9.812, 5.443, 4.414], [1.811, 1.038, 3.444], [5.641, 10.146, 3.605], [3.48, 4.173, 9.392], [4.55, 4.923, 5.36], [1.424, 6.793, 4.546], [10.674, 9.527, 4.415], [0.676, 10.147, 7.81], [5.874, 8.499, 1.325], [1.382, 9.665, 1.841], [10.75, 0.996, 1.442], [6.937, 4.907, 7.282], [0.911, 6.299, 8.688], [9.29, 6.601, 9.459], [9.137, 9.077, 1.107], [6.015, 3.147, 2.186], [1.645, 0.459, 10.26], [8.462, 5.677, 1.705], [8.438, 2.641, 1.462], [0.573, 6.585, 1.677], [7.256, 0.575, 8.478], [9.633, 1.205, 9.923], [2.936, 10.154, 5.187], [7.176, 4.07, 4.403], [4.846, 6.341, 8.463], [10.094, 4.638, 7.177], [6.585, 1.67, 4.941], [8.342, 0.299, 3.359], [9.597, 2.612, 3.956], [6.417, 2.951, 10.289], [9.161, 9.528, 9.048], [3.999, 2.562, 4.388], [3.276, 7.884, 2.928], [8.526, 9.981, 6.4], [6.722, 0.401, 0.848], [2.545, 5.317, 6.818], [7.724, 8.112, 3.991], [4.641, 7.624, 5.381], [2.809, 8.064, 7.886], [3.341, 10.685, 7.789], [1.194, 3.977, 4.98], [5.758, 9.982, 6.748], [9.922, 7.417, 6.76], [0.605, 3.864, 1.858], [3.048, 2.536, 0.81], [2.359, 2.279, 7.238], [9.109, 4.0, 10.248], [8.635, 2.397, 6.809], [0.074, 1.307, 5.989], [4.066, 0.367, 1.793], [3.041, 4.984, 2.859], [5.218, 2.796, 7.312], [3.51, 8.998, 10.568], [7.191, 7.55, 7.271], [5.815, 5.995, 3.059], [5.941, 9.086, 9.529]], "Sn": [[10.302, 10.254, 10.786], [2.219, 9.619, 9.045], [6.899, 3.192, 6.251], [3.081, 3.556, 5.93], [4.917, 4.22, 3.498], [2.097, 0.771, 1.505], [10.221, 3.215, 5.768], [2.861, 6.131, 8.653], [10.302, 2.762, 0.497], [5.109, 10.155, 0.315], [0.692, 5.262, 3.313], [7.49, 4.281, 0.623], [7.696, 2.244, 3.305], [7.328, 9.333, 8.07]]}}, "structure_relaxed_by_dft": {"cubic_cell_side_angstrom": 10.797, "positions_angstrom": {"In": [[9.615, 0.525, 7.643], [2.393, 4.492, 0.756], [1.756, 8.989, 3.907], [5.548, 4.326, 8.91], [2.582, 2.229, 9.352], [5.194, 0.796, 7.971], [2.171, 7.893, 1.085], [5.371, 8.081, 3.4], [10.52, 0.664, 3.775], [5.251, 7.291, 10.405], [0.629, 6.103, 6.389], [9.576, 7.086, 0.618], [7.899, 6.01, 3.692], [7.002, 10.381, 5.053]], "Mg": [[1.81, 0.423, 6.497], [7.515, 9.764, 2.07], [3.96, 9.085, 6.506], [8.497, 6.177, 7.631], [7.62, 1.385, 10.186], [5.649, 6.487, 6.622], [3.929, 0.55, 3.881], [3.361, 6.443, 4.455], [10.454, 8.03, 8.548], [10.463, 4.863, 9.133], [9.294, 8.504, 5.302], [5.049, 2.053, 0.783]], "O": [[4.488, 1.008, 9.933], [3.135, 6.353, 10.782], [6.253, 5.543, 10.564], [0.92, 3.487, 10.015], [0.691, 8.663, 10.207], [9.812, 5.402, 4.414], [1.811, 1.042, 3.456], [5.625, 10.135, 3.597], [3.479, 4.164, 9.382], [4.548, 4.922, 5.354], [1.425, 6.786, 4.543], [10.662, 9.505, 4.407], [0.666, 10.144, 7.817], [5.882, 8.497, 1.321], [1.387, 9.658, 1.848], [10.736, 0.995, 1.442], [6.933, 4.901, 7.271], [0.911, 6.297, 8.702], [9.272, 6.595, 9.453], [9.135, 9.08, 1.104], [6.007, 3.147, 2.177], [1.636, 0.453, 10.258], [8.454, 5.684, 1.711], [8.43, 2.648, 1.465], [0.578, 6.577, 1.686], [7.245, 0.59, 8.458], [9.621, 1.216, 9.904], [2.928, 10.14, 5.186], [7.171, 4.062, 4.398], [4.842, 6.34, 8.449], [10.095, 4.631, 7.175], [6.581, 1.658, 4.938], [8.334, 0.289, 3.347], [9.583, 2.599, 3.95], [6.41, 2.952, 10.274], [9.145, 9.52, 9.041], [4.001, 2.557, 4.385], [3.282, 7.865, 2.92], [8.519, 9.973, 6.394], [6.71, 0.423, 0.843], [2.542, 5.3, 6.821], [7.718, 8.095, 4.007], [4.635, 7.617, 5.375], [2.797, 8.051, 7.878], [3.332, 10.672, 7.774], [1.208, 3.959, 4.971], [5.75, 9.971, 6.735], [9.907, 7.406, 6.759], [0.598, 3.864, 1.846], [3.041, 2.534, 0.81], [2.35, 2.269, 7.232], [9.096, 4.006, 10.24], [8.63, 2.403, 6.802], [0.072, 1.31, 5.988], [4.059, 0.364, 1.788], [3.029, 4.974, 2.857], [5.192, 2.802, 7.288], [3.508, 8.988, 10.555], [7.178, 7.541, 7.272], [5.814, 5.987, 3.056], [5.936, 9.085, 9.519]], "Sn": [[10.3, 10.255, 10.762], [2.217, 9.608, 9.038], [6.891, 3.183, 6.243], [3.089, 3.546, 5.931], [4.91, 4.216, 3.49], [2.093, 0.779, 1.515], [10.215, 3.219, 5.749], [2.859, 6.122, 8.648], [10.287, 2.759, 0.496], [5.102, 10.149, 0.316], [0.711, 5.246, 3.311], [7.481, 4.286, 0.63], [7.686, 2.231, 3.299], [7.316, 9.33, 8.058]]}}, "run_times": ["r²SCAN response to a field in our DFT code, 4 runs (101 atoms): 27 to 35 s each on one H100."]}